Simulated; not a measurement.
{"formula": "NbAu", "space_group": "P4/mmm", "property": "relaxed structure and formation energy", "method": {"name": "r²SCAN", "program": "our DFT code", "known_error": "On alloys and other crystals with few anions or none in our tests, it missed measured formation enthalpies by 0.05 eV per atom and volumes by 1.5% on average. Its competing phases and elements may have used any of our builds. Put on one zero, their energies agreed within 0.13 meV per atom in nine of ten, but about one magnetic run in fifty ended in another state."}, "notes": ["A learned potential took the relaxation's first steps, and DFT finished it. No distortion of lower symmetry was looked for, except any that an order of spins or orbitals brings, so the crystal may be unstable against one.", "The values with spin–orbit coupling rest on a further run, with no atom moved. All the others leave it out. In our tests on six compounds, our DFT code and VASP differed by 0.01 eV per atom on average in the coupling's effect on the formation energy.", "The hull is built from a list of measured and predicted phases of these elements, in the same method. Most of those were relaxed by a learned potential and then loosely by DFT, which in a few left the potential's cell as it was.", "In our tests the cohesive energies of 22 transition metals missed by 0.4 eV per atom on average, and a compound carries its elements' errors in proportion.", "The states at the Fermi level are averaged over about 0.1 eV.", "The formation energy is relative to bcc Nb and fcc Au."], "structure": {"cell": {"a": 2.882, "c": 4.187}, "sites": [["Nb", "1a", 0, 0, 0], ["Au", "1d", 0.5, 0.5, 0.5]], "relaxed_in": "r²SCAN", "before_relaxation": {"source": "a calculated one from the Alexandria database", "space_group": "P4/mmm", "cell": {"a": 2.924, "c": 4.167}, "sites": [["Nb", "1a", 0, 0, 0], ["Au", "1d", 0.5, 0.5, 0.5]]}}, "values": {"formation_energy_eV_per_atom": -0.133, "energy_above_hull_meV_per_atom": 50, "cohesive_energy_eV_per_atom": 5.06, "band_gap_eV": 0.0, "states_at_fermi_level_per_eV_per_atom": 0.75, "unenhanced_sommerfeld_coefficient_mJ_per_K2_per_mol_of_atoms": 1.76, "density_g_per_cm3": 13.84, "volume_Å3_per_atom": 17.39, "magnetic_order": "none", "formation_energy_with_spin_orbit_eV_per_atom": -0.174, "band_gap_with_spin_orbit_eV": 0.0, "states_at_fermi_level_with_spin_orbit_per_eV_per_atom": 0.75, "dimensions_of_bonding": 3, "is_polar": false, "nearest_neighbours_Å": {"Au–Au": 2.88, "Nb–Nb": 2.88}, "neighbours": {"Nb": "4 Nb at 2.88 Å and 8 Au at 2.92 Å [cuboctahedron]", "Au": "4 Au at 2.88 Å and 8 Nb at 2.92 Å [cuboctahedron]"}, "lowest_mixture_of_other_formulas": [{"formula": "Nb3Au2", "space_group": "I4/mmm", "share_of_atoms": 0.625, "formation_energy_eV_per_atom": -0.193, "structure_is_from": "the Materials Project"}, {"formula": "NbAu2", "space_group": "P6/mmm", "share_of_atoms": 0.375, "formation_energy_eV_per_atom": -0.168, "structure_is_from": "the Materials Project"}], "energy_above_that_mixture_meV_per_atom": 50}, "notes_on_the_results": {"notes": ["Another structure of this formula, one from Alexandria in space group Cmme, lies 8 meV per atom below the crystal. That structure has a formation energy of −0.141 eV per atom and 17.6 Å³ per atom, and is listed with 4 atoms in its primitive cell. On its own mesh of k-points, that structure's gap is zero in r²SCAN.", "The relaxed crystal is itself among the listed phases, one built by analogy with a form of TaAu.", "No lower state came from starting with parallel or opposed spins."]}, "run_times": {"relaxation_and_ground_state": ["The learned potential PET-MAD, first guess at the structure, which DFT may not use (2 atoms): 12 s on 4 vCPUs (AMD EPYC).", "Our DFT code, r²SCAN single point, 10 runs: from 6 s (2 atoms, 256 k-points, spin-polarised) to 18 s (4 atoms, 768 k-points, spin-polarised, light settings) on 4 vCPUs (Intel Xeon), summing to 2.0 min.", "Our DFT code, r²SCAN relaxation, 2 runs (2 atoms): 27 s (5,632 k-points, 5 steps) and 29 s (2,592 k-points, 6 steps) on 4 vCPUs (Intel Xeon).", "Our DFT code, r²SCAN single point with band energies (2 atoms, 1,176 k-points, bands at 499 k-points): 10 s on 4 vCPUs (Intel Xeon).", "Our DFT code, r²SCAN single point with density of states (2 atoms, 4,000 k-points): 17 s on 4 vCPUs (Intel Xeon).", "Our DFT code, r²SCAN+SOC single point with density of states (2 atoms, 4,000 k-points): 12 s on 16 vCPUs (Intel Xeon).", "Together these used 18 vCPU-minutes."]}}